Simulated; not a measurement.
{"formula": "Ho2YbSe4", "space_group": "Pnma", "property": "electric field gradients and quadrupole couplings", "method": {"name": "r²SCAN+rVV10", "program": "our DFT code", "known_error": "In our tests on 74 crystals, 83 quadrupole couplings of various elements lay typically 10% from the measured ones, and within 25% four times in five, though small ones can be far off."}, "notes": ["The gradients are for atoms at rest. Vzz is the tensor's principal value of largest size. A site's number counts its element's sites in the structure's order.", "Spin–orbit coupling is left out, which can move the gradients at and beside Yb. In our tests it moved some heavy elements' by next to nothing, and Bi's in Bi₂Se₃ by over half.", "In our tests on five metals of lanthanides with 4f in the core, each relaxed in both codes, our DFT code's and VASP's gradients at atoms other than the lanthanide and Pt differed by up to a quarter, and small ones and their asymmetries by more.", "The remaining notes are on the crystal's structure and ground state.", "Ho is calculated as trivalent, with its 4f electrons held in the core, so their moment and levels are left out. Its PAW file is pslibrary's, regenerated with an added f projector that was set by agreement with VASP.", "r²SCAN binds trivalent Yb too weakly, by about 0.6 eV for each Yb atom beyond its usual error, and divalent YbCl₂ by 0.4, in our tests against measurement.", "The ground state's values with spin–orbit coupling are our DFT code's without it, plus the changes that VASP finds in r²SCAN, since our DFT code can't add it with our PAW files that hold 4f electrons in the core."], "caution": "The crystal's structure or ground state is in some doubt; see the notes after the results.", "values": {"sites": {"Ho1": {"Vzz_1e21_V_per_m2": null}, "Ho2": {"Vzz_1e21_V_per_m2": null}, "Yb": {"Vzz_1e21_V_per_m2": null}, "Se1": {"Vzz_1e21_V_per_m2": -3.87, "asymmetry": 0.32, "Vzz_axis": "along b"}, "Se2": {"Vzz_1e21_V_per_m2": -2.31, "asymmetry": 0.55, "Vzz_axis": "at 60° to its shortest bond (to Ho)"}, "Se3": {"Vzz_1e21_V_per_m2": -3.66, "asymmetry": 0.07, "Vzz_axis": "towards a neighbouring Ho"}, "Se4": {"Vzz_1e21_V_per_m2": -2.84, "asymmetry": 0.29, "Vzz_axis": "towards a neighbouring Yb"}}}, "structure": {"cell": {"a": 13.306, "b": 3.986, "c": 13.531}, "sites": [["Ho", "4c", 0.108, 0.25, 0.0797], ["Ho", "4c", 0.1477, 0.25, 0.6998], ["Yb", "4c", 0.3692, 0.25, 0.9151], ["Se", "4c", 0.0346, 0.25, 0.8792], ["Se", "4c", 0.2144, 0.25, 0.2632], ["Se", "4c", 0.2552, 0.25, 0.5199], ["Se", "4c", 0.4719, 0.25, 0.1138]], "relaxed_in": "r²SCAN+rVV10", "starting_structure": "a calculated one from the Materials Project"}, "ground_state": {"method": "r²SCAN+rVV10", "program": "our DFT code", "energy_above_hull_meV_per_atom": 0, "magnetic_order_without_the_4f_moments_of_Ho": "none"}, "notes_on_the_results": {"notes": ["In 10²¹ V/m², Vzz comes out as +4.44 (asymmetry 0.34) at Ho1 and +2.01 (asymmetry 0.22) at Ho2. That isn't given as a value, since the 4f electrons are frozen as a round shell, which leaves out their own gradient.", "In 10²¹ V/m², Vzz comes out as −3.71 (asymmetry 0.76) at Yb. That isn't given as a value, since the f shell may be partly filled, and this calculation can't be relied on for which of its orbitals are filled.", "By Löwdin's projections, Se1's p orbital along the axis of Vzz holds 1.60 electrons, and the two across it 1.57 each on average; Se3's p orbital along the axis of Vzz holds 1.57 electrons, and the two across it 1.56 each on average; Se4's p orbital along the axis of Vzz holds 1.60 electrons, and the two across it 1.55 each on average. These counts move charge from anions to cations, so they compare only between sites with like neighbours, and to about 0.03 electron. In our tests an imbalance of under 0.2 electron followed the gradient poorly.", "The remaining notes are on the crystal's structure and ground state.", "r²SCAN puts ytterbium's filled 4f states too high, which often closes a gap. In that functional the crystal's electrons nearly fill whole bands, so the real one may well be a semiconductor.", "Spin–orbit coupling takes the ground state's density of states at the Fermi level from 0.36 to 0.71 per eV per atom. So large a change may come from a sharp peak, and is then unreliable."]}, "run_times": {"this_property": ["Our DFT code, r²SCAN+rVV10 single point with electric field gradients, 2 runs (28 atoms): 2.2 min (144 k-points) and 2.5 min (108 k-points) on 16 vCPUs (Intel Xeon).", "Our DFT code, r²SCAN+rVV10 single point (28 atoms, 126 k-points): 3.0 min on 16 vCPUs (Intel Xeon).", "Together these used 2.1 vCPU-hours."]}}